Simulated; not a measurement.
{"formula": "CoGe2", "space_group": "Cmce", "property": "optical response and colour of a metal", "method": {"name": "r²SCAN", "program": "dft", "known_error": "In our tests on 21 metals, its reflectance near 633 nm missed the measured one by 4 percentage points in the median, but by 19 to 28 in copper, TiN and AuAl₂, and in an earlier test by 38 in VN."}, "notes": ["The spectrum is that of independent particles, without local fields or spin–orbit coupling. The free electrons' damping isn't calculated, but taken as 0.1 eV. The transitions between bands are smeared by 0.1 eV, and their lifetimes, which would smooth peaks and dips, are left out.", "A reflectance is a flat surface's at normal incidence, and the colour is that of its mirror reflection in daylight. They and ε are means over polarisations. The film is free-standing and has that mean ε, and the sunlight is AM1.5G. The sphere is far smaller than the wavelength, and a value for a range is a mean over photon energy. The dip is the lowest clear local minimum from 390 to 750 nm, and its place is only rough.", "The lowest plasmon is taken as the first energy at which ε₁ rises through zero with an ε₂ under 2, or under 5 if that zero is sharp. The strongest peak of energy loss can lie far higher. Over 8 eV ε₁ often grazes zero, so the plasmon can be many eV wide, and another zero could have counted. Its energy hasn't been tested against measurement.", "The remaining notes are on the crystal's structure and ground state.", "r²SCAN puts the magnetic metals Cr, Fe and Co too low in energy beside many of their compounds, so one that has been made can seem unstable, most of all where that element is among its competing phases."], "values": {"unscreened_plasma_energy_of_free_electrons_eV": 3.7, "least_unscreened_plasma_energy_over_polarisations_eV": 1.68, "polarisation_of_plasmon_and_onset": "along c", "lowest_plasmon_eV": 19.26, "interband_onset_eV": null, "reflectance_percent": {"450 nm": 48, "550 nm": 46, "633 nm": 42, "650 nm": 42}, "permittivity_at_633_nm": {"ε1": 9.6, "ε2": 14}, "dip_in_reflectance": {"wavelength_nm": 630, "reflectance_percent": 42}, "interband_ε2": {"0.5 eV": 55, "0.75 eV": 42, "1 eV": 24, "1.25 eV": 20, "1.5 eV": 18, "2 eV": 14, "3 eV": 18, "5 eV": 17}, "colour_CIELAB": {"L*": 73, "a*": -3, "b*": -3, "C*": 4}, "sunlight_absorbed_by_an_opaque_piece_percent": 47, "daylight_through_a_10_nm_film_percent": 25, "width_of_hyperbolic_range_eV": 0.0, "absorption_of_a_small_sphere_in_water_um2_per_um3": {"400 to 700 nm": 9.6, "700 to 1350 nm": 6.4}, "mean_interband_ε2_from_800_to_2500_nm": 30}, "structure": {"cell": {"a": 10.792, "b": 5.607, "c": 5.601}, "sites": [["Co", "8d", 0.117, 0, 0], ["Ge", "8e", 0.25, 0.2482, 0.25], ["Ge", "8f", 0, 0.1587, 0.3416]], "relaxed_in": "r²SCAN", "starting_structure": "a calculated one from the Materials Project"}, "ground_state": {"method": "r²SCAN", "program": "dft", "energy_above_hull_meV_per_atom": 60, "magnetic_order": "none"}, "notes_on_the_results": {"notes": ["The DFT code found the electrons' ground state again for the spectrum, with its own PAW datasets, at the structure that an earlier build had relaxed. The spectrum's ε₁ includes, at each photon energy, the part from the empty bands above those that are summed, and from the atoms' cores where their datasets allow that.", "The free electrons' plasma energy is 3.70 eV (1.7 along a, 4.3 along b and 4.4 along c). The plasmon is given for light polarised along c, where the crystal conducts best. That polarisation's ε₁ first rises through zero at 1.52 eV, but with an ε₂ of 15 that is too damped to count as a plasmon. The lowest zero that is sharp, or has little loss, is the plasmon at 19.26 eV.", "Up to 8 eV, the mean ε₂ of the transitions between bands has a local peak of 27 at 4.4 eV. For light polarised along c, the ε₂ of the transitions between bands is already over 1 at 0.3 eV, the lowest energy that is looked at, so no onset is given. A clear window, in which it stays under 1 just above the plasmon, is looked for only where the plasmon lies under 5 eV.", "At 633 nm, depending on the polarisation, it reflects 47% along a, 40% along b and 40% along c, a contrast of 7 points.", "Between 0.5 and 5 eV, a small sphere of it in water absorbs with its most prominent peak at 1.68 eV, where its cross-section for each volume is 9.1 μm² per μm³ and ε is 3.3 + 13i for the polarisation that absorbs most. By 5 eV that cross-section has risen further, to 29. The sphere's plasmon needs ε₁ near −3.5 and a small ε₂.", "From 0.3 eV, the lowest energy that is looked at, to 1.51 eV, ε₁ is negative for one polarisation and positive for another, and that is the widest of several such stretches. But to count as hyperbolic it has to be larger in size than ε₂ in both, and no such range is 0.05 eV wide. Within that stretch it comes nearest at 1.07 eV, where ε is 20 + 25i along a, −17 + 21i along b and −16 + 22i along c."]}, "run_times": {"this_property": ["r²SCAN single point with independent-particle optics (12 atoms, 360 k-points, 75 empty bands, k·p interpolation between 180 of the k-points): 3.8 min on 16 vCPUs (Intel Xeon)."]}}